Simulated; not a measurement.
{"formula": "NbMn2", "space_group": "P6_3/mmc", "property": "dilute substitutional solute", "of": {"solute": "Ta"}, "method": {"name": "r²SCAN supercell, relaxed in a fixed cell and corrected for its strain", "program": "dft", "known_error": "In pure non-magnetic metals, plain r²SCAN missed 22 measured heats of solution by 0.13 eV on average and up to 0.5, 32 changes of volume by 0.6 Å³ and up to 3.8, with transition metals' the worst, and 18 bindings with a vacancy by 0.07 eV and up to 0.2, and all three heats at saturation were 0.3 to 0.7 eV too high; no compound was checked; no magnet was checked in this functional."}, "notes": ["One atom of Ta took the place of one of Nb or Mn in an antiferromagnetic supercell of 48 atoms that repeats every 9.5 Å, and the atoms were relaxed in the fixed cell. Each of four unlike sites was calculated.", "An element's sites are numbered in the order in which the structure lists them.", "The remaining notes are on the crystal's structure and ground state.", "A non-collinear magnetic order, of which none was calculated, may be lower.", "r²SCAN can give a metal moments that are too large, or that the real one lacks, and can choose the wrong order."], "caution": "The crystal's structure or ground state is in some doubt; see the notes after the results.", "values": {"replaces": "Nb", "heat_of_solution_from_its_element_eV": -0.27, "chemical_potential_of_the_replaced_atom_for_that_heat_from_its_element_eV": -0.17, "heat_of_solution_at_saturation_eV": -0.01, "change_of_volume_Å3_per_solute_atom": -1.4}, "structure": {"cell": {"a": 5.028, "c": 8.046}, "sites": [["Nb", "4f", "1/3", "2/3", 0.069], ["Mn", "2a", 0, 0, 0], ["Mn", "6h", 0.8282, 0.6564, 0.25]], "relaxed_in": "r²SCAN", "starting_structure": "a calculated one from the Materials Project"}, "ground_state": {"method": "r²SCAN", "program": "dft", "energy_above_hull_meV_per_atom": 0, "magnetic_order": "antiferromagnetic"}, "notes_on_the_results": {"notes": ["Its heat of solution on Nb is −0.27 eV, counted from bcc Ta (space group Im-3m), so dissolving it gives off heat. That is for the growth of the host that favours the solute most, with a chemical potential, counted from the element at 0 K, of −0.17 eV for Nb, in equilibrium with elemental Mn. The heat would be 0.29 eV on Mn1, 0.52 eV on Mn2 and 0.64 eV on Mn2, in the growth that favours each. So those differences needn't be site preferences. The Ta prefers the site of Nb to that of Mn1 by 0.64 eV where the host is grown poorest in Nb, and the site of Nb to that of Mn1 by 0.40 eV where it is poorest in Mn. At saturation the heat on Nb is −0.01 eV, with chemical potentials, counted from the elements at 0 K, of −0.26 eV for Ta and −0.17 eV for Nb, in equilibrium with elemental Mn and solid TaMn (structure by analogy). That heat depends on how stable solid TaMn really is, for which only a predicted structure was used. With little or no cost even then, it may dissolve far beyond the dilute limit, or form a compound that isn't listed.", "With the Ta on Nb, relaxing moves the nearest atoms: 12 Mn by 0.01 Å inwards; 4 Nb by under 0.01 Å. The Ta stays on the site, and as nearest neighbours has 12 Mn at 2.86 to 2.99 Å and 4 Nb at 2.91 to 3.20 Å. By the cell's stress and the host's bulk modulus, each atom of Ta would shrink the crystal by 1.4 Å³, or 9% of a mean atom's volume. The Ta has next to no moment.", "On Mn1 the Ta would change the volume by +4.6 Å³, has a moment of 0.41 μB, and has 6 Mn at 2.58 Å and 6 Nb at 2.94 to 2.98 Å. On Mn2 it would change the volume by +7.6 Å³, has next to no moment, and has 6 Mn at 2.49 to 2.61 Å and 6 Nb at 2.90 to 2.93 Å. On Mn2 it would change the volume by +5.4 Å³, has a moment of 0.15 μB, and has 6 Mn at 2.48 to 2.62 Å and 6 Nb at 2.94 Å.", "No site between the atoms was calculated. Each cell was relaxed again after the Ta had been pushed 0.3 Å off its place, so that no symmetry could hold it. That gained no more than 0.02 eV. A lower form may still have been missed. Zero-point motion and the entropy of vibrations are left out.", "The remaining notes are on the crystal's structure and ground state.", "In its magnetic order, a distortion strains the crystal by up to 1.3% and shifts atoms by up to 0.08 Å, which is averaged out in the structure that is given."]}, "run_times": {"this_property": ["Choice of a supercell: 2 s on 16 vCPUs (AMD EPYC).", "r²SCAN single point, 15 runs (spin-polarised): from 32 s (48 atoms, 3×3×3 k-mesh) to 6.3 min (48 atoms, 6×6×6 k-mesh) on 16 vCPUs (AMD EPYC), summing to 26 min.", "r²SCAN relaxation in a fixed cell, 12 runs (48 atoms, 3×3×3 k-mesh, spin-polarised): from 50 s (5 steps) to 4.1 min (6 steps) on 16 vCPUs (AMD EPYC), summing to 22 min.", "Together these used 13 vCPU-hours.", "Its runs, timed or not, include those on the perfect crystal, but not any shared ones behind its elements' energies and its competing phases."]}}